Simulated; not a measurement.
{"fragment": "Ru(cyclo[C(CHCH3)CHCHCHCHCH])(CH2CHCHCH2)", "formula": "RuC12H15", "face": "Ru(0001)", "about": "Part of a network of reactions for the thermal atomic layer deposition of Ru on itself. The slab was cut from the crystal at rev-vdW-DF2's lattice (a = 2.711, c = 4.276 Å), and is 6.4 Å thick, with its lowest 50% of atoms held. In rev-vdW-DF2's tests of this slab with Cl, CO and an adatom, a finer k-mesh than the energies' moved an energy of adsorption by up to 0.01 eV (0.5%), a wider cell (where the site was the same) by 0.01 eV (0.6%), and more held layers by 0.07 eV (3.3%), where the percentages are of those energies' mean size.", "method": "Plane-wave PAW DFT. rev-vdW-DF2 made the structures and vibrations, from starts that learned potentials proposed, and r²SCAN+rVV10, optB88-vdW and RPBE are single points on those structures. optB88-vdW is close kin to rev-vdW-DF2, so their agreement shows little, and RPBE has no dispersion, so it binds large fragments too weakly. A star marks what is adsorbed. Each fragment is alone in its cell on a clean face, where a film that grows is crowded and rough. Energies are electronic, with no zero-point energy unless they say so. The slab is Ru100, with its lowest 50 atoms held, in a cell of 1.59 nm² by 25 Å, with a dipole correction. Its k-mesh is 2×2 shifted for structures and 3×3 shifted for energies, which are extrapolated from a Gaussian smearing of 0.2 eV. Each energy had a search for lower electronic states. rev-vdW-DF2's also tested for a magnet, and the other methods have spin only where it found one. Free molecules and solids were relaxed in rev-vdW-DF2 too, in cells and meshes of their own, and each method has one cutoff for them and the slab. Atoms count as bonded within 1.22 times the sum of their covalent radii plus 0.1 Å, and hollows of different stacking aren't told apart. Wavenumbers are with the slab held still, so by the reduced mass the stretch of a bond to one of its atoms is too low, by up to about half where that atom is much the lighter.", "search": "The learned potential PET-MAD relaxed 112 starts, which were made by docking it at random sites. It then tried 96 changes to the lowest. Another learned potential relaxed 144 more starts. DFT relaxed 6 of the proposed structures. Its state came from none of those searches' starts, but from a second search or a saddle's descent.", "known_errors": ["Against 9 binding energies of H, O and small molecules on Ru, Rh and Ir, derived from measurements, the mean absolute error was 0.33 eV (29% of the mean size) in rev-vdW-DF2, 0.49 (43%) in r²SCAN+rVV10, 0.33 (29%) in optB88-vdW and 0.29 (25%) in RPBE. In rev-vdW-DF2, all of them were too strong. RPBE's error is mostly that of NH₃ and two alkanes, which it binds too weakly or not at all. In rev-vdW-DF2, 7 differences between them of over 0.2 eV (0.61 on average) were 25% off, and 100% had the right sign. So rev-vdW-DF2 missed our pass mark (0.2 eV and 25%, with differences under 50% off and 85% right in sign). Trends between faces are barely tested. No measured case had a halogen, a precursor or a large ligand, or was on Mo or a compound.", "In all 26 whole reactions that were checked against tabulated enthalpies (of metal halides, carbonyls and RuO₄), all four methods put the way from the gaseous precursor to the film too far uphill, by a mean 1.6 to 1.9 eV a molecule (47% to 57% of the mean size). Their spread doesn't show this error, and how it's shared among the steps is unknown.", "A random 75 early fragments were searched again, about three times as hard and from another seed. In rev-vdW-DF2 that found a state over 0.1 eV lower (3% of a mean formation energy) in 6 of them, by at most 0.8 eV. The larger ones among them had had about 50 to 65 starts on PET-MAD, where later ones have 112."], "first_starts_that_became_something_else_on_PET-MAD": {"Ru([CH3][CH]1[C]2[CH][CH][CH]1[CH][CH]2)(CH2CHCHCH2)*": 2, "Ru(cyclo[C(CHCH3)CHCHCHCHCH])(CH2CHCHCH)* + H*": 2, "Ru([CH3][CH]1[C]2[CH][CH][CH][CH]1[CH]2)(CH2CHCHCH2)*": 2, "Ru([CH3][CH][C]1[CH][CH]2[CH][CH][C]12)(CH2CHCHCH2)* + H*": 1, "others": 1}, "formation_energy_eV": {"reaction": "Ru(solid) + 12 CH4(g) → Ru(cyclo[C(CHCH3)CHCHCHCHCH])(CH2CHCHCH2)* + 16.5 H2(g)", "rev-vdW-DF2": 9.09, "r²SCAN+rVV10": 10.01, "optB88-vdW": 9.26, "RPBE": 14.03, "range": "4.94 eV, 47% of their mean size (0.92 eV without RPBE)", "signs": "agree"}, "in_rev-vdW-DF2": {"bonded": "Ru to 4 Ru; C to 1 Ru (×9); C to 2 Ru", "bonds_to_the_slab_Å": {"Ru1–Ru(s)": [2.33, 2.35, 2.76, 3.04], "C5–Ru(s)": [2.26], "C7–Ru(s)": [2.44, 2.48], "C9–Ru(s)": [2.17], "C16–Ru(s)": [2.47], "C18–Ru(s)": [2.41], "C19–Ru(s)": [2.19], "C21–Ru(s)": [2.33], "C23–Ru(s)": [2.19], "C25–Ru(s)": [2.52], "C27–Ru(s)": [2.15]}, "own_bonds_Å": {"Ru1–C2": 2.1, "C2–C5": 1.47, "C5–C7": 1.44, "C7–C9": 1.45, "Ru1–C16": 2.23, "C12–C16": 1.53, "C16–C18": 1.47, "C18–C19": 1.46, "C19–C21": 1.43, "C21–C23": 1.46, "C23–C25": 1.44, "C18–C27": 1.46, "C25–C27": 1.44}, "bader_charge_e": -0.77, "bader_charges_e": {"Ru1": 0.28, "C2": -0.18, "C5": -0.1, "C7": -0.15, "C9": -0.14, "C12": 0.01, "C16": -0.2, "C18": -0.07, "C19": -0.11, "C21": -0.11, "C23": -0.1, "C25": -0.11, "C27": -0.12}, "work_function_eV": {"clean": 5.29, "with_it": 4.1}, "d_band_centre_of_the_bonded_atoms_when_clean_eV": -1.46, "largest_move_of_a_slab_atom_Å": 0.18, "wavenumbers_cm-1": "62 80 93 96 104 131 143 154 181 199 225 264 265 277 293 300 311 384 402 423 460 476 483 498 524 539 555 620 624 654 697 748 759 768 780 831 852 853 859 887 900 929 956 961 964 969 1010 1013 1039 1059 1108 1119 1122 1138 1163 1229 1275 1288 1320 1336 1351 1366 1372 1381 1386 1408 1410 1418 1421 2549 2773 2874 2910 2935 2965 2976 2979 2995 3004 3023 3033 3050 3054 3084", "poses_and_their_eV_above_it_on_the_structures_mesh": [["Ru to 4 Ru; C to 1 Ru (×9); C to 2 Ru", 0.0], ["Ru to 4 Ru; C to 1 Ru (×8); C to 2 Ru", 0.21], ["Ru to 4 Ru; C to 3 Ru; C to 1 Ru (×7); C to 2 Ru", 0.31], ["Ru to 4 Ru; C to 3 Ru; C to 1 Ru (×7); H to 1 Ru", 0.38], ["Ru to 3 Ru; C to 2 Ru (×3); C to 1 Ru (×4); H to 1 Ru", 0.41], ["Ru to 4 Ru; C to 1 Ru (×7)", 0.65]], "structure_Å": "Ru1 0.00 0.00 1.79; C2 -1.40 0.84 3.12; H3 -1.67 0.00 3.79; H4 -0.85 1.62 3.68; C5 -2.53 1.38 2.36; H6 -2.71 2.46 2.45; C7 -3.69 0.60 2.00; H8 -4.65 1.21 2.01; C9 -3.85 -0.83 2.17; H10 -4.85 -1.14 2.49; H11 -3.06 -1.37 2.70; C12 0.65 -2.33 3.23; H13 1.07 -2.69 4.19; H14 0.44 -3.20 2.58; H15 -0.33 -1.89 3.46; C16 1.60 -1.34 2.57; H17 1.77 -0.42 3.19; C18 2.91 -1.88 2.17; C19 4.10 -1.02 2.19; H20 3.97 0.00 2.56; C21 5.42 -1.59 2.16; H22 6.24 -0.94 2.50; C23 5.64 -3.03 2.17; H24 6.54 -3.41 2.66; C25 4.48 -3.87 2.13; H26 4.59 -4.92 2.42; C27 3.14 -3.33 2.15; H28 2.37 -3.98 2.55; Ru(s) -0.96 -1.20 0.02; Ru(s) -2.20 1.27 0.13; Ru(s) 1.88 -1.13 0.12; Ru(s) 0.55 1.43 0.04; Ru(s) -4.93 1.29 0.01; Ru(s) -3.59 -1.12 0.04; Ru(s) 4.60 -1.04 0.05; Ru(s) 5.93 -3.43 0.04; Ru(s) 3.18 -3.48 0.01"}, "notes_on_the_results": {"doubts": ["It has a ring that lies on the slab, and holds its Ru by only one carbon, so it's well on the way to splitting."]}, "run_times": ["a search for a fragment's poses with the learned potential PET-MAD (128 atoms): 1,311 s on 16 vCPUs (AMD EPYC).", "relaxations with a learned potential, and not DFT (128 atoms): 21 s on one shared H100.", "rev-vdW-DF2 relaxation of a slab, 7 runs (100 to 128 atoms): 82 to 1,908 s each on 16 vCPUs (AMD EPYC, Intel Xeon).", "rev-vdW-DF2 single point on a slab, with a search for lower electronic states, 3 runs (100 to 128 atoms): 47 to 1,502 s each on 16 vCPUs (AMD EPYC, Intel Xeon).", "r²SCAN+rVV10 single point on a slab, with a search for lower electronic states, 2 runs (100 to 128 atoms): 266 to 361 s each on 16 vCPUs (AMD EPYC).", "optB88-vdW single point on a slab, with a search for lower electronic states, 2 runs (100 to 128 atoms): 78 to 213 s each on 16 vCPUs (AMD EPYC, Intel Xeon).", "RPBE single point on a slab, with a search for lower electronic states, 2 runs (100 to 128 atoms): 54 to 93 s each on 16 vCPUs (AMD EPYC).", "rev-vdW-DF2 force constants of an adsorbate by finite differences in the DFT code, 5 runs (128 atoms): 1,203 to 4,341 s each on 16 vCPUs (AMD EPYC, Intel Xeon)."]}